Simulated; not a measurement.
{"formula": "Ca2LaAu2", "space_group": "P2_1/m", "property": "Mössbauer parameters", "of": {"nucleus": "197Au"}, "method": {"name": "r²SCAN", "program": "dft", "known_error": "Those of linear gold(I) were 11 to 38% too small, and those of square-planar gold(III) up to 1.9 mm/s off, most of all where the measured one is near zero."}, "notes": ["Spin–orbit coupling is left out, which can move the gradients at and beside Au. In our tests it moved some heavy elements' by next to nothing, and Bi's in Bi₂Se₃ by over half.", "Where the asymmetry is near 1, the signs and Vzz's axis say little.", "The line was fitted to shifts from −1.47 to +2.45 mm/s, so one outside that range may be further off."], "structure": {"cell": {"a": 5.762, "b": 4.8, "c": 10.953, "beta": 97.89}, "sites": [["Ca", "2e", 0.1118, 0.25, 0.3791], ["Ca", "2e", 0.2396, 0.25, 0.0343], ["La", "2e", 0.4012, 0.25, 0.7093], ["Au", "2e", 0.641, 0.25, 0.4748], ["Au", "2e", 0.7638, 0.25, 0.1403]], "relaxed_in": "r²SCAN", "starting_structure": "a calculated one from the Alexandria database"}, "values": {"sites": {"Au1": {"isomer_shift_mm_per_s": null, "quadrupole_splitting_mm_per_s": 2.64, "Vzz_1e21_V_per_m2": 22.8, "asymmetry": 0.76, "Vzz_axis": "along c"}, "Au2": {"isomer_shift_mm_per_s": null, "quadrupole_splitting_mm_per_s": -0.93, "Vzz_1e21_V_per_m2": -7.91, "asymmetry": 0.83, "Vzz_axis": "towards a neighbouring Ca"}}}, "ground_state": {"method": "r²SCAN", "program": "dft", "energy_above_hull_meV_per_atom": 65, "magnetic_order": "none"}, "notes_on_the_results": {"notes": ["The parameters are for atoms at rest. Velocities are for the γ ray of 77.3 keV. The splitting has the sign of eQVzz, for the ground level's tabulated quadrupole moment Q of +547 mb (Stone, IAEA, INDC(NDS)-0833, 2021). A site's number counts its element's sites in the structure's order.", "At Au1 the isomer shift comes out as +6.70 mm/s.", "At Au2 the isomer shift comes out as +7.68 mm/s.", "By Löwdin's projections in the DFT code, Au1's d orbitals hold 9.60 electrons, and dxy + dx²−y² − (dxz + dyz)/2 − dz² is +0.01, with z along the axis of Vzz; Au2's d orbitals hold 9.65 electrons, and dxy + dx²−y² − (dxz + dyz)/2 − dz² is −0.01, with z along the axis of Vzz. These counts move charge from anions to cations, so they compare only between sites with like neighbours, and to about 0.03 electron. A positive imbalance makes Vzz more positive, but uneven p orbitals, which aren't counted, often outweigh it.", "The isomer shift is against a source in Pt, from the density at the nucleus by a straight line that is fitted to the measured shifts of 12 sites. It misses those by nearly a fifth of their range, so the shift isn't given as a value."]}, "run_times": {"this_property": ["r²SCAN single point with electric field gradients (10 atoms, 1,400 k-points): 1.9 min on 16 vCPUs (Intel Xeon).", "r²SCAN single point with electric field gradients on a coarser k-mesh as a check (10 atoms, 616 k-points): 58 s on 4 vCPUs (AMD EPYC).", "r²SCAN single point (10 atoms, 320 k-points): 31 s on 16 vCPUs (Intel Xeon).", "Together these used 42 vCPU-minutes."]}}